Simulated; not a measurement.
{"material": "amorphous Ti₈₉Ta₁₁ oxide", "family": "optical oxide films and glasses", "design": {"base": "Ti", "second": "Ta", "second_percent": 11, "third": null, "third_percent": 0, "fourth": null, "fourth_percent": 0}, "nominal_atomic_percent": {"O": 67.27, "Ta": 3.6, "Ti": 29.13}, "method": "The learned potential PET-MAD-S 1.6 cooled 6 melts of about 100 atoms (starting temperature 2800 to 3400 K) at 62 to 74 K/ps, with its pressure corrected to DFT's, to 45% of their starting temperature, and then to 300 K in a few ps. r²SCAN+rVV10 then relaxed each glass's atoms and volume at 0 K. Springs kept the hot anions from pairing. So fast a quench leaves more disorder than a real glass has, and the composition may really crystallise or unmix. VASP then calculated the cells in r²SCAN+rVV10 at one k-point, without spin. A cell counts as relaxed if no force is over 0.15 eV/Å. A learned potential proposes how the ions follow a strain or a field, and directions in which it slides are pinned. That can leave one cell's modulus a fifth too high. The moduli are Voigt's averages, an upper bound. Neighbours are counted within 1.32 times the cation's usual distance to its three nearest anions, and their means are over the cations. The mean bond length averages each kind of bond's median. The formation energy is from the elements' crystals and molecules, whose runs had their own cutoff and k-meshes, with no correction. The electrons' responses are plain r²SCAN's. The spectrum is of independent electrons on a finer mesh, with the empty bands raised by HSE06's shift. Tauc's line is fitted where α is 30,000 to 200,000 per cm, and no gap is given where it ends well below the cells' lowest transitions. The index is at 633 nm, from ε∞ in a finite field, with that spectrum's dispersion.", "check_against_measurements": {"summary": "Against measurements on dense films and bulk glasses of oxides and oxynitrides, this method's mean error, and its root-mean-square error in a change, were: density 1% low and 5% (45 cases); Young's modulus 18% low and 21% (29 cases); index 1% high and 3% (34 cases); dielectric constant κ 3% low and 37% (76 cases); Tauc gap 13% low and 23% (31 cases, and 1 with no value). Over amorphous materials of all sorts, they were 1% high and 2% for 50 bond lengths, and 1% high and 13% for 53 coordination numbers. No formation energy or thermal conductivity was compared.", "properties": {"density": {"bar": "met", "least_change_taken_as_resolved": "12%"}, "Young's modulus": {"bar": "missed, with an error in a change of 21% (23% among films), against a bar of 11% and 64% for predicting no change", "least_change_taken_as_resolved": "26%"}, "refractive index": {"bar": "missed, with an error in a change of 4.1% among films, against a bar of 3.5% and 19% for predicting no change", "least_change_taken_as_resolved": "7%"}, "dielectric constant κ": {"bar": "missed, with an error in a change of 37% (45% among films), against a bar of 15% and 90% for predicting no change", "least_change_taken_as_resolved": "57%"}, "Tauc gap": {"bar": "missed, with an error in a change of 23%, against a bar of 9% and 39% for predicting no change", "least_change_taken_as_resolved": "26%"}, "mean bond length": {"bar": "missed, with an error in a change of 2.7% among films, against a bar of 2% and 22% for predicting no change", "least_change_taken_as_resolved": "4%"}, "mean coordination number": {"bar": "missed, with an error in a change of 13% (15% among films), against a bar of 10% and 69% for predicting no change", "least_change_taken_as_resolved": "17%"}}}, "density_g_per_cm3": {"mean": 4.495, "standard_error": 0.071, "cells": 6}, "youngs_modulus_gpa": {"mean": 119.857, "standard_error": 5.494, "cells": 6}, "refractive_index": {"mean": 2.397, "standard_error": 0.011, "cells": 4}, "static_dielectric_constant": {"mean": 29.421, "standard_error": 0.607, "cells": 4}, "tauc_gap_ev": {"mean": 4.091, "standard_error": 0.045, "cells": 4}, "mean_coordination": {"mean": 5.655, "standard_error": 0.072, "cells": 6}, "mean_bond_length_angstrom": {"mean": 1.944, "standard_error": 0.006, "cells": 6}, "formation_energy_ev_per_atom": {"mean": -3.255, "standard_error": 0.004, "cells": 6}, "reuss_lower_bound_on_youngs_modulus_gpa": 111.587, "neighbours": {"O": {"Ta": {"number": 0.328, "median_distance_angstrom": 1.993}, "Ti": {"number": 2.422, "median_distance_angstrom": 1.937}}, "Ta": {"O": {"number": 6.045, "median_distance_angstrom": 1.993}}, "Ti": {"O": {"number": 5.606, "median_distance_angstrom": 1.937}}}, "spectrum": {"note": "Near and below the gap it includes the defect states that so fast a quench leaves.", "photon_energy_ev": [3.1, 3.6, 4.1, 4.6, 5.1, 5.6, 6.1, 6.6, 7.1], "epsilon_2": [0.0, 0.0, 0.101, 1.809, 5.482, 7.289, 7.319, 6.518, 6.013]}, "notes_on_the_results": {"remarks": ["HSE06's highest filled and lowest empty levels at Γ, which may be a defect's, lie 3.99, 4.23, 4.21, 3.85 eV apart in the cells. It puts the six levels on each side of the gap 1.17 eV further apart, on average, than r²SCAN does.", "Tauc's line is fitted to the cells' mean r²SCAN spectrum of independent electrons, raised by that much, where α is 30,000 to 200,000 cm⁻¹. α first reaches 10,000 cm⁻¹ at 4.20 eV and 100,000 cm⁻¹ at 4.55 eV.", "The cells' own indices are 2.366, 2.413, 2.409, 2.399, and those cells' mean density is 4.451 g/cm³."]}, "run_times": ["melt and quench on the learned potential PET-MAD-S 1.6, 5 runs (101 atoms): 3,330 to 7,803 s each on 4 vCPUs (AMD EPYC, Intel Xeon).", "r²SCAN+rVV10 relaxation in VASP, 6 runs (97 to 101 atoms): 778 to 4,799 s each on 16 vCPUs (AMD EPYC, Intel Xeon).", "r²SCAN response to a field in VASP, 4 runs (97 to 101 atoms): 1,308 to 1,742 s each on 16 vCPUs (AMD EPYC, Intel Xeon).", "r²SCAN+rVV10 force constants in VASP, 4 runs (97 to 101 atoms): 912 to 1,273 s each on 16 vCPUs (AMD EPYC, Intel Xeon).", "r²SCAN+rVV10 elastic constants in VASP, 6 runs (97 to 101 atoms): 1,169 to 4,273 s each on 16 vCPUs (AMD EPYC, Intel Xeon).", "HSE06 levels in VASP, 4 runs (97 to 101 atoms): 273 to 363 s each on 16 vCPUs (AMD EPYC).", "r²SCAN optical spectrum in VASP, 4 runs (97 to 101 atoms): 526 to 764 s each on 16 vCPUs (AMD EPYC, Intel Xeon).", "melt and quench on the learned potential PET-MAD-S 1.6 (with VASP's single points, to correct its pressure) (97 atoms): 4,240 s on 4 vCPUs (Intel Xeon)."]}